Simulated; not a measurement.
{"series": "A molecule breaks one of a surface atom's bonds (the proton's relay: none; the surface: α-cristobalite SiO₂(101) with 4.9 single silanols per nm²; the site: 1; the bond: to *O (a back bond); the atom's end groups: (CH₃)₃; the atom's bonds to the solid: 1; the added atom: Si through O)", "what_changes": "the etchant", "about": "These values are gathered from the members' own records, and the series may have further members that aren't given here. A pair of members is compared in the methods that have both. The methods disagree on it if two put it in opposite orders, each by more than any stated margin, and it's otherwise too close to tell if one is within that margin. Signs are counted likewise. A percentage is null where the mean size is within the margin. Agreement between methods doesn't show that they're right.", "quantities": [{"quantity": "the barrier from the lowest earlier minimum on the surface to the saddle, in eV", "methods_and_checks": ["Plane-wave PAW DFT on slabs in VASP 6.6.1, with no zero-point terms. A learned potential proposed the structures, r²SCAN+rVV10 converged them, and any other method is a single point on those. Where 17 saddles from the same search were set against experiments, mostly for small molecules on silicon and metals, r²SCAN+rVV10's energy from the gas was off by 0.38 eV on average (70% of their mean size), and too low in 16. Against seven measured activation energies of eliminations from silanes, halodisilanes and germanes in the gas, r²SCAN+rVV10 with zero-point terms was off by 0.18 eV on average (8%), and missed our mark on the changes between like reactions (0.28 eV off, or about 100% of their mean size). On those molecules ωB97M-V (7%) and CCSD(T) (5%) met our marks. The highest step of one atom's removal didn't predict the measured activation energies of eight whole etches of Si and SiO₂, and missed our mark. Three of those, all by halogens or their atoms, had a stage for which no path to a stable product was found, and the other five were off by 0.8 eV on average (about 80%). These checks, and any counts of repeated searches, are from calculations in our DFT code, another code. The quickest 26 of 28 steps that were searched afresh in both codes had the same sort of outcome, though in one a search found only a part of the path. Their r²SCAN+rVV10 barriers and other energies differed by a mean 0.018 eV (under 2%), and by at most 0.05 eV but for two reaction energies (0.13 and 0.28 eV), whose searches probably found different products. The other 2 weren't compared. RPBE has no dispersion term, so can put a state that dispersion binds, as it does a large adsorbed molecule, far too high. The methods' agreement is therefore also counted without it. A value “on a cluster” is a hybrid's on the slab, corrected to the named method on a cluster that is cut from it, and so isn't independent of that hybrid's."], "members": [{"member": "HCl", "r²SCAN+rVV10": 1.4, "HSE06-D3(BJ)": 1.41, "rev-vdW-DF2": 1.3, "RPBE": 1.46}, {"member": "HF", "note": "Its own record lists a doubt.", "r²SCAN+rVV10": 1.45, "CCSD(T) on a cluster": 1.57, "HSE06-D3(BJ)": 1.56, "rev-vdW-DF2": 1.37, "RPBE": 1.42, "ωB97M-V on a cluster": 1.47}, {"member": "H₂O", "r²SCAN+rVV10": 1.7, "CCSD(T) on a cluster": 1.83, "HSE06-D3(BJ)": 1.76, "rev-vdW-DF2": 1.59, "RPBE": 1.6, "ωB97M-V on a cluster": 1.76}], "agreement": {"margin": 0.03, "all methods but RPBE and CCSD(T) on a cluster and ωB97M-V on a cluster": {"on_each_member's_sign": {"agree": 3, "disagree": 0}, "on_each_pair's_order": {"agree": 3, "disagree": 0}}, "all methods": {"on_each_member's_sign": {"agree": 3, "disagree": 0}, "on_each_pair's_order": {"agree": 2, "disagree": 1}}, "HSE06-D3(BJ) against r²SCAN+rVV10": {"on_each_member's_sign": {"agree": 3, "disagree": 0}, "on_each_pair's_order": {"agree": 3, "disagree": 0}, "mean_difference": 0.06, "mean_absolute_difference_as_percent_of_the_mean_size": 4.0, "mean_absolute_difference_in_changes_between_members_as_percent_of_their_mean_size": 33.3}, "rev-vdW-DF2 against r²SCAN+rVV10": {"on_each_member's_sign": {"agree": 3, "disagree": 0}, "on_each_pair's_order": {"agree": 3, "disagree": 0}, "mean_difference": -0.0967, "mean_absolute_difference_as_percent_of_the_mean_size": 6.4, "mean_absolute_difference_in_changes_between_members_as_percent_of_their_mean_size": 10.0}, "RPBE against r²SCAN+rVV10": {"on_each_member's_sign": {"agree": 3, "disagree": 0}, "on_each_pair's_order": {"agree": 2, "disagree": 1}, "mean_difference": -0.0233, "mean_absolute_difference_as_percent_of_the_mean_size": 4.2, "mean_absolute_difference_in_changes_between_members_as_percent_of_their_mean_size": 53.3}, "CCSD(T) on a cluster against r²SCAN+rVV10": {"on_each_member's_sign": {"agree": 2, "disagree": 0}, "on_each_pair's_order": {"agree": 1, "disagree": 0}, "mean_difference": 0.125, "mean_absolute_difference_as_percent_of_the_mean_size": 7.9, "mean_absolute_difference_in_changes_between_members_as_percent_of_their_mean_size": 4.0}, "ωB97M-V on a cluster against r²SCAN+rVV10": {"on_each_member's_sign": {"agree": 2, "disagree": 0}, "on_each_pair's_order": {"agree": 1, "disagree": 0}, "mean_difference": 0.04, "mean_absolute_difference_as_percent_of_the_mean_size": 2.5, "mean_absolute_difference_in_changes_between_members_as_percent_of_their_mean_size": 16.0}}}, {"quantity": "the largest rise on the whole way from the reactants to the products, any desorption included, in eV", "methods_and_checks": ["Plane-wave PAW DFT on slabs in VASP 6.6.1, with no zero-point terms. A learned potential proposed the structures, r²SCAN+rVV10 converged them, and any other method is a single point on those. Where 17 saddles from the same search were set against experiments, mostly for small molecules on silicon and metals, r²SCAN+rVV10's energy from the gas was off by 0.38 eV on average (70% of their mean size), and too low in 16. Against seven measured activation energies of eliminations from silanes, halodisilanes and germanes in the gas, r²SCAN+rVV10 with zero-point terms was off by 0.18 eV on average (8%), and missed our mark on the changes between like reactions (0.28 eV off, or about 100% of their mean size). On those molecules ωB97M-V (7%) and CCSD(T) (5%) met our marks. The highest step of one atom's removal didn't predict the measured activation energies of eight whole etches of Si and SiO₂, and missed our mark. Three of those, all by halogens or their atoms, had a stage for which no path to a stable product was found, and the other five were off by 0.8 eV on average (about 80%). These checks, and any counts of repeated searches, are from calculations in our DFT code, another code. The quickest 26 of 28 steps that were searched afresh in both codes had the same sort of outcome, though in one a search found only a part of the path. Their r²SCAN+rVV10 barriers and other energies differed by a mean 0.018 eV (under 2%), and by at most 0.05 eV but for two reaction energies (0.13 and 0.28 eV), whose searches probably found different products. The other 2 weren't compared. RPBE has no dispersion term, so can put a state that dispersion binds, as it does a large adsorbed molecule, far too high. The methods' agreement is therefore also counted without it. A value “on a cluster” is a hybrid's on the slab, corrected to the named method on a cluster that is cut from it, and so isn't independent of that hybrid's."], "members": [{"member": "HCl", "r²SCAN+rVV10": 1.4, "HSE06-D3(BJ)": 1.41, "rev-vdW-DF2": 1.3, "RPBE": 1.46}, {"member": "HF", "note": "Its own record lists a doubt.", "r²SCAN+rVV10": 1.45, "CCSD(T) on a cluster": 1.57, "HSE06-D3(BJ)": 1.56, "rev-vdW-DF2": 1.37, "RPBE": 1.42, "ωB97M-V on a cluster": 1.47}, {"member": "H₂O", "r²SCAN+rVV10": 1.7, "CCSD(T) on a cluster": 1.83, "HSE06-D3(BJ)": 1.76, "rev-vdW-DF2": 1.59, "RPBE": 1.6, "ωB97M-V on a cluster": 1.76}], "agreement": {"margin": 0.03, "all methods but RPBE and CCSD(T) on a cluster and ωB97M-V on a cluster": {"on_each_member's_sign": {"agree": 3, "disagree": 0}, "on_each_pair's_order": {"agree": 3, "disagree": 0}}, "all methods": {"on_each_member's_sign": {"agree": 3, "disagree": 0}, "on_each_pair's_order": {"agree": 2, "disagree": 1}}, "HSE06-D3(BJ) against r²SCAN+rVV10": {"on_each_member's_sign": {"agree": 3, "disagree": 0}, "on_each_pair's_order": {"agree": 3, "disagree": 0}, "mean_difference": 0.06, "mean_absolute_difference_as_percent_of_the_mean_size": 4.0, "mean_absolute_difference_in_changes_between_members_as_percent_of_their_mean_size": 33.3}, "rev-vdW-DF2 against r²SCAN+rVV10": {"on_each_member's_sign": {"agree": 3, "disagree": 0}, "on_each_pair's_order": {"agree": 3, "disagree": 0}, "mean_difference": -0.0967, "mean_absolute_difference_as_percent_of_the_mean_size": 6.4, "mean_absolute_difference_in_changes_between_members_as_percent_of_their_mean_size": 10.0}, "RPBE against r²SCAN+rVV10": {"on_each_member's_sign": {"agree": 3, "disagree": 0}, "on_each_pair's_order": {"agree": 2, "disagree": 1}, "mean_difference": -0.0233, "mean_absolute_difference_as_percent_of_the_mean_size": 4.2, "mean_absolute_difference_in_changes_between_members_as_percent_of_their_mean_size": 53.3}, "CCSD(T) on a cluster against r²SCAN+rVV10": {"on_each_member's_sign": {"agree": 2, "disagree": 0}, "on_each_pair's_order": {"agree": 1, "disagree": 0}, "mean_difference": 0.125, "mean_absolute_difference_as_percent_of_the_mean_size": 7.9, "mean_absolute_difference_in_changes_between_members_as_percent_of_their_mean_size": 4.0}, "ωB97M-V on a cluster against r²SCAN+rVV10": {"on_each_member's_sign": {"agree": 2, "disagree": 0}, "on_each_pair's_order": {"agree": 1, "disagree": 0}, "mean_difference": 0.04, "mean_absolute_difference_as_percent_of_the_mean_size": 2.5, "mean_absolute_difference_in_changes_between_members_as_percent_of_their_mean_size": 16.0}}}, {"quantity": "the saddle's energy from the gas, in eV", "methods_and_checks": ["Plane-wave PAW DFT on slabs in VASP 6.6.1, with no zero-point terms. A learned potential proposed the structures, r²SCAN+rVV10 converged them, and any other method is a single point on those. Where 17 saddles from the same search were set against experiments, mostly for small molecules on silicon and metals, r²SCAN+rVV10's energy from the gas was off by 0.38 eV on average (70% of their mean size), and too low in 16. Against seven measured activation energies of eliminations from silanes, halodisilanes and germanes in the gas, r²SCAN+rVV10 with zero-point terms was off by 0.18 eV on average (8%), and missed our mark on the changes between like reactions (0.28 eV off, or about 100% of their mean size). On those molecules ωB97M-V (7%) and CCSD(T) (5%) met our marks. The highest step of one atom's removal didn't predict the measured activation energies of eight whole etches of Si and SiO₂, and missed our mark. Three of those, all by halogens or their atoms, had a stage for which no path to a stable product was found, and the other five were off by 0.8 eV on average (about 80%). These checks, and any counts of repeated searches, are from calculations in our DFT code, another code. The quickest 26 of 28 steps that were searched afresh in both codes had the same sort of outcome, though in one a search found only a part of the path. Their r²SCAN+rVV10 barriers and other energies differed by a mean 0.018 eV (under 2%), and by at most 0.05 eV but for two reaction energies (0.13 and 0.28 eV), whose searches probably found different products. The other 2 weren't compared. RPBE has no dispersion term, so can put a state that dispersion binds, as it does a large adsorbed molecule, far too high. The methods' agreement is therefore also counted without it. A value “on a cluster” is a hybrid's on the slab, corrected to the named method on a cluster that is cut from it, and so isn't independent of that hybrid's."], "members": [{"member": "HCl", "r²SCAN+rVV10": 0.9, "CCSD(T) on a cluster": 1.1, "HSE06-D3(BJ)": 0.92, "rev-vdW-DF2": 0.85, "RPBE": 1.35, "ωB97M-V on a cluster": 0.94}, {"member": "HF", "note": "Its own record lists a doubt.", "r²SCAN+rVV10": 0.72, "CCSD(T) on a cluster": 0.98, "HSE06-D3(BJ)": 0.9, "rev-vdW-DF2": 0.71, "RPBE": 1.14, "ωB97M-V on a cluster": 0.84}, {"member": "H₂O", "r²SCAN+rVV10": 1.0, "CCSD(T) on a cluster": 1.22, "HSE06-D3(BJ)": 1.13, "rev-vdW-DF2": 0.98, "RPBE": 1.47, "ωB97M-V on a cluster": 1.13}], "agreement": {"margin": 0.03, "all methods but CCSD(T) on a cluster and RPBE and ωB97M-V on a cluster": {"on_each_member's_sign": {"agree": 3, "disagree": 0}, "on_each_pair's_order": {"agree": 2, "disagree": 0, "too_close_to_tell": 1}}, "all methods": {"on_each_member's_sign": {"agree": 3, "disagree": 0}, "on_each_pair's_order": {"agree": 2, "disagree": 0, "too_close_to_tell": 1}}, "HSE06-D3(BJ) against r²SCAN+rVV10": {"on_each_member's_sign": {"agree": 3, "disagree": 0}, "on_each_pair's_order": {"agree": 2, "disagree": 0, "too_close_to_tell": 1}, "mean_difference": 0.11, "mean_absolute_difference_as_percent_of_the_mean_size": 12.6, "mean_absolute_difference_in_changes_between_members_as_percent_of_their_mean_size": 57.1}, "rev-vdW-DF2 against r²SCAN+rVV10": {"on_each_member's_sign": {"agree": 3, "disagree": 0}, "on_each_pair's_order": {"agree": 3, "disagree": 0}, "mean_difference": -0.0267, "mean_absolute_difference_as_percent_of_the_mean_size": 3.1, "mean_absolute_difference_in_changes_between_members_as_percent_of_their_mean_size": 14.3}, "CCSD(T) on a cluster against r²SCAN+rVV10": {"on_each_member's_sign": {"agree": 3, "disagree": 0}, "on_each_pair's_order": {"agree": 3, "disagree": 0}, "mean_difference": 0.227, "mean_absolute_difference_as_percent_of_the_mean_size": 26.0, "mean_absolute_difference_in_changes_between_members_as_percent_of_their_mean_size": 21.4}, "RPBE against r²SCAN+rVV10": {"on_each_member's_sign": {"agree": 3, "disagree": 0}, "on_each_pair's_order": {"agree": 3, "disagree": 0}, "mean_difference": 0.447, "mean_absolute_difference_as_percent_of_the_mean_size": 51.1, "mean_absolute_difference_in_changes_between_members_as_percent_of_their_mean_size": 17.9}, "ωB97M-V on a cluster against r²SCAN+rVV10": {"on_each_member's_sign": {"agree": 3, "disagree": 0}, "on_each_pair's_order": {"agree": 3, "disagree": 0}, "mean_difference": 0.0967, "mean_absolute_difference_as_percent_of_the_mean_size": 11.1, "mean_absolute_difference_in_changes_between_members_as_percent_of_their_mean_size": 32.1}}}, {"quantity": "the adsorption energy, in eV", "methods_and_checks": ["Plane-wave PAW DFT on slabs in VASP 6.6.1, with no zero-point terms. A learned potential proposed the structures, r²SCAN+rVV10 converged them, and any other method is a single point on those. Where 17 saddles from the same search were set against experiments, mostly for small molecules on silicon and metals, r²SCAN+rVV10's energy from the gas was off by 0.38 eV on average (70% of their mean size), and too low in 16. Against seven measured activation energies of eliminations from silanes, halodisilanes and germanes in the gas, r²SCAN+rVV10 with zero-point terms was off by 0.18 eV on average (8%), and missed our mark on the changes between like reactions (0.28 eV off, or about 100% of their mean size). On those molecules ωB97M-V (7%) and CCSD(T) (5%) met our marks. The highest step of one atom's removal didn't predict the measured activation energies of eight whole etches of Si and SiO₂, and missed our mark. Three of those, all by halogens or their atoms, had a stage for which no path to a stable product was found, and the other five were off by 0.8 eV on average (about 80%). These checks, and any counts of repeated searches, are from calculations in our DFT code, another code. The quickest 26 of 28 steps that were searched afresh in both codes had the same sort of outcome, though in one a search found only a part of the path. Their r²SCAN+rVV10 barriers and other energies differed by a mean 0.018 eV (under 2%), and by at most 0.05 eV but for two reaction energies (0.13 and 0.28 eV), whose searches probably found different products. The other 2 weren't compared. RPBE has no dispersion term, so can put a state that dispersion binds, as it does a large adsorbed molecule, far too high. The methods' agreement is therefore also counted without it. A value “on a cluster” is a hybrid's on the slab, corrected to the named method on a cluster that is cut from it, and so isn't independent of that hybrid's."], "members": [{"member": "HCl", "r²SCAN+rVV10": -0.5, "HSE06-D3(BJ)": -0.49, "rev-vdW-DF2": -0.45, "RPBE": -0.11}, {"member": "HF", "note": "Its own record lists a doubt.", "r²SCAN+rVV10": -0.73, "CCSD(T) on a cluster": -0.59, "HSE06-D3(BJ)": -0.66, "rev-vdW-DF2": -0.66, "RPBE": -0.28, "ωB97M-V on a cluster": -0.63}, {"member": "H₂O", "r²SCAN+rVV10": -0.7, "CCSD(T) on a cluster": -0.61, "HSE06-D3(BJ)": -0.63, "rev-vdW-DF2": -0.61, "RPBE": -0.13, "ωB97M-V on a cluster": -0.62}], "agreement": {"margin": 0.03, "all methods but RPBE and CCSD(T) on a cluster and ωB97M-V on a cluster": {"on_each_member's_sign": {"agree": 3, "disagree": 0}, "on_each_pair's_order": {"agree": 2, "disagree": 0, "too_close_to_tell": 1}}, "all methods": {"on_each_member's_sign": {"agree": 3, "disagree": 0}, "on_each_pair's_order": {"agree": 1, "disagree": 0, "too_close_to_tell": 2}}, "HSE06-D3(BJ) against r²SCAN+rVV10": {"on_each_member's_sign": {"agree": 3, "disagree": 0}, "on_each_pair's_order": {"agree": 2, "disagree": 0, "too_close_to_tell": 1}, "mean_difference": 0.05, "mean_absolute_difference_as_percent_of_the_mean_size": 7.8, "mean_absolute_difference_in_changes_between_members_as_percent_of_their_mean_size": 26.1}, "rev-vdW-DF2 against r²SCAN+rVV10": {"on_each_member's_sign": {"agree": 3, "disagree": 0}, "on_each_pair's_order": {"agree": 2, "disagree": 0, "too_close_to_tell": 1}, "mean_difference": 0.07, "mean_absolute_difference_as_percent_of_the_mean_size": 10.9, "mean_absolute_difference_in_changes_between_members_as_percent_of_their_mean_size": 17.4}, "RPBE against r²SCAN+rVV10": {"on_each_member's_sign": {"agree": 3, "disagree": 0}, "on_each_pair's_order": {"agree": 1, "disagree": 0, "too_close_to_tell": 2}, "mean_difference": 0.47, "mean_absolute_difference_as_percent_of_the_mean_size": 73.1, "mean_absolute_difference_in_changes_between_members_as_percent_of_their_mean_size": 78.3}, "CCSD(T) on a cluster against r²SCAN+rVV10": {"on_each_member's_sign": {"agree": 2, "disagree": 0}, "on_each_pair's_order": {"agree": 0, "disagree": 0, "too_close_to_tell": 1}, "mean_difference": 0.115, "mean_absolute_difference_as_percent_of_the_mean_size": 16.1, "mean_absolute_difference_in_changes_between_members_as_percent_of_their_mean_size": 166.7}, "ωB97M-V on a cluster against r²SCAN+rVV10": {"on_each_member's_sign": {"agree": 2, "disagree": 0}, "on_each_pair's_order": {"agree": 0, "disagree": 0, "too_close_to_tell": 1}, "mean_difference": 0.09, "mean_absolute_difference_as_percent_of_the_mean_size": 12.6, "mean_absolute_difference_in_changes_between_members_as_percent_of_their_mean_size": 66.7}}}, {"quantity": "the reaction energy, in eV", "methods_and_checks": ["Plane-wave PAW DFT on slabs in VASP 6.6.1, with no zero-point terms. A learned potential proposed the structures, r²SCAN+rVV10 converged them, and any other method is a single point on those. Where 17 saddles from the same search were set against experiments, mostly for small molecules on silicon and metals, r²SCAN+rVV10's energy from the gas was off by 0.38 eV on average (70% of their mean size), and too low in 16. Against seven measured activation energies of eliminations from silanes, halodisilanes and germanes in the gas, r²SCAN+rVV10 with zero-point terms was off by 0.18 eV on average (8%), and missed our mark on the changes between like reactions (0.28 eV off, or about 100% of their mean size). On those molecules ωB97M-V (7%) and CCSD(T) (5%) met our marks. The highest step of one atom's removal didn't predict the measured activation energies of eight whole etches of Si and SiO₂, and missed our mark. Three of those, all by halogens or their atoms, had a stage for which no path to a stable product was found, and the other five were off by 0.8 eV on average (about 80%). These checks, and any counts of repeated searches, are from calculations in our DFT code, another code. The quickest 26 of 28 steps that were searched afresh in both codes had the same sort of outcome, though in one a search found only a part of the path. Their r²SCAN+rVV10 barriers and other energies differed by a mean 0.018 eV (under 2%), and by at most 0.05 eV but for two reaction energies (0.13 and 0.28 eV), whose searches probably found different products. The other 2 weren't compared. RPBE has no dispersion term, so can put a state that dispersion binds, as it does a large adsorbed molecule, far too high. The methods' agreement is therefore also counted without it. A value “on a cluster” is a hybrid's on the slab, corrected to the named method on a cluster that is cut from it, and so isn't independent of that hybrid's."], "members": [{"member": "HCl", "r²SCAN+rVV10": 0.24, "CCSD(T) on a cluster": 0.41, "HSE06-D3(BJ)": 0.3, "rev-vdW-DF2": 0.22, "RPBE": -0.16, "ωB97M-V on a cluster": 0.36}, {"member": "HF", "note": "Its own record lists a doubt.", "r²SCAN+rVV10": -0.16, "CCSD(T) on a cluster": 0.0, "HSE06-D3(BJ)": -0.01, "rev-vdW-DF2": -0.13, "RPBE": -0.52, "ωB97M-V on a cluster": -0.04}, {"member": "H₂O", "r²SCAN+rVV10": 0.4, "CCSD(T) on a cluster": 0.54, "HSE06-D3(BJ)": 0.52, "rev-vdW-DF2": 0.41, "RPBE": 0.06, "ωB97M-V on a cluster": 0.52}], "agreement": {"margin": 0.03, "all methods but CCSD(T) on a cluster and RPBE and ωB97M-V on a cluster": {"on_each_member's_sign": {"agree": 2, "disagree": 0, "too_close_to_tell": 1}, "on_each_pair's_order": {"agree": 3, "disagree": 0}}, "all methods": {"on_each_member's_sign": {"agree": 1, "disagree": 1, "too_close_to_tell": 1}, "on_each_pair's_order": {"agree": 3, "disagree": 0}}, "HSE06-D3(BJ) against r²SCAN+rVV10": {"on_each_member's_sign": {"agree": 2, "disagree": 0, "too_close_to_tell": 1}, "on_each_pair's_order": {"agree": 3, "disagree": 0}, "mean_difference": 0.11, "mean_absolute_difference_as_percent_of_the_mean_size": 41.2, "mean_absolute_difference_in_changes_between_members_as_percent_of_their_mean_size": 16.1}, "rev-vdW-DF2 against r²SCAN+rVV10": {"on_each_member's_sign": {"agree": 3, "disagree": 0}, "on_each_pair's_order": {"agree": 3, "disagree": 0}, "mean_difference": 0.00667, "mean_absolute_difference_as_percent_of_the_mean_size": 7.5, "mean_absolute_difference_in_changes_between_members_as_percent_of_their_mean_size": 8.9}, "CCSD(T) on a cluster against r²SCAN+rVV10": {"on_each_member's_sign": {"agree": 2, "disagree": 0, "too_close_to_tell": 1}, "on_each_pair's_order": {"agree": 3, "disagree": 0}, "mean_difference": 0.157, "mean_absolute_difference_as_percent_of_the_mean_size": 58.7, "mean_absolute_difference_in_changes_between_members_as_percent_of_their_mean_size": 5.4}, "RPBE against r²SCAN+rVV10": {"on_each_member's_sign": {"agree": 2, "disagree": 1}, "on_each_pair's_order": {"agree": 3, "disagree": 0}, "mean_difference": -0.367, "mean_absolute_difference_as_percent_of_the_mean_size": 137.5, "mean_absolute_difference_in_changes_between_members_as_percent_of_their_mean_size": 10.7}, "ωB97M-V on a cluster against r²SCAN+rVV10": {"on_each_member's_sign": {"agree": 3, "disagree": 0}, "on_each_pair's_order": {"agree": 3, "disagree": 0}, "mean_difference": 0.12, "mean_absolute_difference_as_percent_of_the_mean_size": 45.0, "mean_absolute_difference_in_changes_between_members_as_percent_of_their_mean_size": 0.0}}}]}